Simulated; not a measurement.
{"formula": "Y4GaGe3", "space_group": "Pmm2", "property": "relaxed structure and formation energy", "method": {"name": "r²SCAN", "program": "dft", "known_error": "On alloys and other crystals with few anions or none in our tests, it missed measured formation enthalpies by 0.05 eV per atom and volumes by 1.5% on average. Its competing phases and elements may have used any of our builds. Put on one zero, their energies agreed within 0.13 meV per atom in nine of ten, but about one magnetic run in fifty ended in another state."}, "notes": ["A learned potential took the relaxation's first steps, and DFT finished it. No distortion of lower symmetry was looked for, except any that an order of spins or orbitals brings, so the crystal may be unstable against one.", "The hull is built from a list of measured and predicted phases of these elements, in the same method. Most of those were relaxed by a learned potential and then loosely by DFT, which in a few left the potential's cell as it was.", "In our tests the cohesive energies of 22 transition metals missed by 0.4 eV per atom on average, and a compound carries its elements' errors in proportion.", "The states at the Fermi level are averaged over about 0.1 eV.", "A label such as Y1 counts that element's sites, in the structure's order.", "The formation energy is relative to hcp Y (ferromagnetic in r²SCAN, unlike the real metal; the moments lower that metal by about 40 meV per Y atom), α-Ga and diamond Ge.", "Our list of phases has no other structure of this formula, so none was compared."], "values": {"formation_energy_eV_per_atom": -0.944, "energy_above_hull_meV_per_atom": 10, "cohesive_energy_eV_per_atom": 4.81, "band_gap_eV": 0.0, "states_at_fermi_level_per_eV_per_atom": 0.52, "unenhanced_sommerfeld_coefficient_mJ_per_K2_per_mol_of_atoms": 1.23, "density_g_per_cm3": 5.81, "volume_Å3_per_atom": 22.98, "magnetic_order": "none", "dimensions_of_bonding": 3, "is_polar": true, "nearest_neighbours_Å": {"Ga–Ge": 2.61, "Ge–Ge": 2.68, "Y–Ge": 2.97}, "neighbours": {"Y1": "6 Ge (4 at 2.99 and 2 at 3.23 Å), 1 Ga at 3.04 Å and 6 Y (2 at 3.57 and 4 at 3.79 Å)", "Y2": "5 Ge (1 at 2.97 and 4 at 3.00 Å), 2 Ga at 3.19 Å and 6 Y (2 at 3.59 and 4 at 3.78 Å)", "Y3": "7 Ge (4 at 2.98, 1 at 3.03 and 2 at 3.21 Å) and 6 Y (2 at 3.57 and 4 at 3.78 Å)", "Y4": "3 Ge (1 at 2.99 and 2 at 3.19 Å), 4 Ga at 3.00 Å and 6 Y (2 at 3.59 and 4 at 3.79 Å)", "Ga": "2 Ge at 2.61 Å (98° apart) and 7 Y (4 at 3.00, 1 at 3.04 and 2 at 3.19 Å)", "Ge1 and Ge3": "2 Ge at 2.68 Å (95° apart) and 7 Y at 2.97 to 3.23 Å", "Ge2": "2 Ga at 2.61 Å (98° apart) and 7 Y (4 at 3.00, 1 at 3.03 and 2 at 3.19 Å)"}, "shortest_distances_of_other_pairs_Å": {"Ga–Ga": 3.96}, "lowest_mixture_of_other_formulas": [{"formula": "Y4Ge3", "space_group": "I-43d", "share_of_atoms": 0.438, "formation_energy_eV_per_atom": -1.013, "structure_is_by_analogy": true}, {"formula": "YGe", "space_group": "Cmcm", "share_of_atoms": 0.375, "formation_energy_eV_per_atom": -0.977, "structure_is_from": "the Materials Project"}, {"formula": "YGa2", "space_group": "P6/mmm", "share_of_atoms": 0.188, "formation_energy_eV_per_atom": -0.773, "structure_is_from": "the Materials Project"}], "energy_above_that_mixture_meV_per_atom": 10}, "structure": {"cell": {"a": 3.962, "b": 4.316, "c": 10.753}, "sites": [["Y", "1a", 0, 0, 0], ["Y", "1b", 0, 0.5, 0.4989], ["Y", "1c", 0.5, 0, 0.2765], ["Y", "1d", 0.5, 0.5, 0.777], ["Ga", "1a", 0, 0, 0.7169], ["Ge", "1b", 0, 0.5, 0.2231], ["Ge", "1c", 0.5, 0, 0.5582], ["Ge", "1d", 0.5, 0.5, 0.0551]], "relaxed_in": "r²SCAN", "before_relaxation": {"source": "a calculated one, made by putting other elements into a structure from the Materials Project or the Crystallography Open Database and relaxing it with the learned potential PET-OMat", "space_group": "Pmm2", "cell": {"a": 3.981, "b": 4.318, "c": 10.799}, "sites": [["Y", "1a", 0, 0, 0], ["Y", "1b", 0, 0.5, 0.4983], ["Y", "1c", 0.5, 0, 0.2754], ["Y", "1d", 0.5, 0.5, 0.7768], ["Ga", "1a", 0, 0, 0.7172], ["Ge", "1b", 0, 0.5, 0.2229], ["Ge", "1c", 0.5, 0, 0.5572], ["Ge", "1d", 0.5, 0.5, 0.0537]]}}, "notes_on_the_results": {"notes": ["The relaxed crystal is itself among the listed phases, one from Alexandria.", "No lower state came from starting with parallel or opposed spins."]}, "run_times": {"relaxation_and_ground_state": ["r²SCAN single point, 10 runs (8 atoms): from 9 s (192 k-points, light settings) to 52 s (192 k-points, spin-polarised, light settings) on 4 vCPUs, summing to 4.2 min.", "r²SCAN single point (8 atoms, 192 k-points, spin-polarised, light settings): 21 s on 16 vCPUs (AMD EPYC).", "r²SCAN relaxation (8 atoms, 210 k-points, 5 steps): 19 s on 4 vCPUs (AMD EPYC).", "r²SCAN single point with band energies (8 atoms, 240 k-points, bands at 216 k-points): 75 s on 4 vCPUs (Intel Xeon Platinum 8375C).", "Together these used 29 vCPU-minutes."]}}